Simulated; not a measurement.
{"formula": "Hf2ZrNi2", "space_group": "P4/mbm", "property": "electric field gradients and quadrupole couplings", "method": {"name": "r²SCAN", "program": "our DFT code", "known_error": "In our tests on 74 crystals, 83 quadrupole couplings of various elements lay typically 10% from the measured ones, and within 25% four times in five, though small ones can be far off."}, "notes": ["The gradients are for atoms at rest. Vzz is the tensor's principal value of largest size. A coupling is the size of eQVzz/h, for the isotope's tabulated quadrupole moment Q (Stone, IAEA, INDC(NDS)-0833, 2021).", "Spin–orbit coupling is left out, which can move the gradients at and beside Hf. In our tests it moved some heavy elements' by next to nothing, and Bi's in Bi₂Se₃ by over half.", "The gradient at Ni is less sure than the known error says. In our repeats of gradients over 0.3 × 10²¹ V/m² that passed our other checks, our DFT code's and VASP's sizes differed by over a quarter at 17 of 48 sites of Ni and 12 of 44 of Ir, against 4% of all others."], "caution": "Some of these results are doubtful; see the notes after them.", "values": {"sites": {"Hf": {"Vzz_1e21_V_per_m2": 11.7, "asymmetry": 0.7, "Vzz_axis": "at right angles to c", "isotope": "177Hf", "quadrupole_coupling_size_MHz": 955, "highest_NQR_line_MHz": 194}, "Zr": {"Vzz_1e21_V_per_m2": 7.68, "asymmetry": 0.0, "isotope": "91Zr", "quadrupole_coupling_size_MHz": 32.7, "highest_NQR_line_MHz": 9.81}, "Ni": {"Vzz_1e21_V_per_m2": -3.92, "asymmetry": 0.99, "isotope": "61Ni", "quadrupole_coupling_size_MHz": 15.4, "highest_NQR_line_MHz": 8.85}}}, "structure": {"cell": {"a": 7.3, "c": 3.255}, "sites": [["Hf", "4g", 0.1641, 0.6641, 0], ["Zr", "2b", 0, 0, 0.5], ["Ni", "4h", 0.3752, 0.8752, 0.5]], "relaxed_in": "r²SCAN", "starting_structure": "a calculated one from the Alexandria database"}, "ground_state": {"method": "r²SCAN", "program": "our DFT code", "energy_above_hull_meV_per_atom": 66, "magnetic_order": "none"}, "notes_on_the_results": {"notes": ["At Zr and Ni, a coarser mesh of k-points may change the gradient by up to a quarter, or by 0.04 × 10²¹ V/m² where it is small.", "Where the asymmetry is near 1, Vzz's sign and axis say little."]}, "run_times": {"this_property": ["Our DFT code, r²SCAN single point with electric field gradients (10 atoms, 2,176 k-points): 53 s on 16 vCPUs (Intel Xeon).", "Our DFT code, r²SCAN single point with electric field gradients (10 atoms, 1,078 k-points): 69 s on 4 vCPUs (Intel Xeon).", "Together these used 19 vCPU-minutes."]}}